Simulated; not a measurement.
{"formula": "Gd2Te3", "space_group": "Pnma", "property": "altermagnetism and spin splitting", "method": {"name": "r²SCAN+rVV10", "program": "dft", "known_error": "Its classing of a given order agreed with a second analysis for all 137 antiferromagnets in our tests, so it is as sure as the calculated order and structure."}, "notes": ["These values belong to the calculated collinear order, which may well not be the real one, and another order would have others.", "The values leave out spin–orbit coupling.", "The remaining notes are on the crystal's structure and ground state.", "The ground state's band edges weren't searched for again with spin–orbit coupling, so its gap with that may be too wide. The ground state's two gaps alone don't show whether spin–orbit coupling has inverted the bands.", "With spin–orbit coupling a gap in r²SCAN+rVV10 is usually too narrow, unless the bands are inverted, so it needn't be nearer the real one than the gap without.", "r²SCAN+rVV10 can choose the wrong magnetic order, or give one to a crystal that really has none."], "caution": "The crystal's structure or ground state is in some doubt; see the notes after the results.", "structure": {"cell": {"a": 12.03, "b": 4.312, "c": 11.856}, "sites": [["Gd", "4c", 0.0167, 0.25, 0.1877], ["Gd", "4c", 0.1954, 0.25, 0.4987], ["Te", "4c", 0.1184, 0.25, 0.9434], ["Te", "4c", 0.276, 0.25, 0.1961], ["Te", "4c", 0.4564, 0.25, 0.8758]], "relaxed_in": "r²SCAN+rVV10", "starting_structure": "a calculated one from the Materials Project"}, "values": {"is_altermagnet": false, "largest_spin_moment_within_a_sphere_μB": 7.07, "best_other_order_less_best_altermagnet_meV_per_magnetic_atom": -1.1}, "ground_state": {"method": "r²SCAN+rVV10", "program": "dft", "energy_above_hull_meV_per_atom": 0, "magnetic_order": "antiferromagnetic", "kind_of_order_is_decided_in_this_method": false}, "notes_on_the_results": {"notes": ["In the calculated order, spins are opposed in all of the Gd1–Gd2 pairs at 4.27 Å and in none of the Gd1–Gd1 pairs at 4.31 Å. An element's sites are numbered as they come in the structure. The real crystal's pattern can be another.", "It isn't an altermagnet, since an inversion takes one spin's atoms to the other's, which makes the two spins' bands the same at every k-point. Of the orders that were searched, the best altermagnet lies 1.1 meV per Gd higher. That compares the best order of each sort on the structure and k-points of the search's rougher runs, and so leaves out what each gains by relaxing.", "The remaining notes are on the crystal's structure and ground state.", "The magnetic order is undecided, since the lowest states are too close to rank with confidence.", "The gap depends on the order: in r²SCAN+rVV10 and on the same k-points, another state, with a net moment of 3.5 μB per formula unit, has a gap that is 0.08 eV narrower.", "In r²SCAN+rVV10, a gap as narrow as this crystal's is often half the real one, or less."]}}